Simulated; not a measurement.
{"formula": "LaCrO4F", "space_group": "C2/m", "property": "orbital make-up of the electronic states", "method": {"name": "r²SCAN, with Löwdin's projections of the states", "program": "our DFT code", "known_error": "In our tests on 61 crystals, our DFT code and VASP agreed within 0.05 eV on a centre and 1 point on a share nine times in ten, but another choice of orbitals often changes a share by 10 to 60% of itself, and typically moves a centre by 0.1 eV, or by 0.3 for an early metal's d and 0.7 for a metal's p."}, "notes": ["Our DFT code projects the states on free atoms' orbitals, made orthogonal by Löwdin's method, and our own script averages over energy, so counts and shares are approximate.", "A shell's centre is the mean energy of the middle 80% of its filled states, over all its element's atoms, and its marks are the means around their 10% and 90% points. Its count includes its share of the bonds, so a formally empty shell has one too.", "What a shell has below the lowest energy that is counted, as in the 2s bands of N, O and F, is left out, so its count can be short.", "Energies are from the valence-band top, and states are counted down to −12 eV. A shell may have gaps between its marks, so its centre is a mean and needn't be a level. Weight in a distant band can pull a mark far out, and the centre too.", "The shares of the highest filled and the lowest empty state are means over any states that are degenerate with them. Those within 0.3 eV can differ, since a flatter band nearby can outweigh that state.", "The rest of the states lies in shells that aren't named, such as most elements' outer s, or in no orbital, as between the atoms. Most metals' empty p shells aren't projected on, so their neighbours' counts and shares take in part of that weight.", "The d shell of La is wide enough to take in part of the neighbours' states, so its weight in the filled states can be too high.", "The f shell of La is empty in the free atom, so its count is mixed in from other states, and its weight in the filled states depends much on the projection.", "The remaining notes are on the crystal's structure and ground state.", "In a chromate or an alkali metal's vanadate, the gap in r²SCAN can be too wide, as four were by 15 to 23% in our tests."], "structure": {"cell": {"a": 9.656, "b": 7.538, "c": 6.864, "beta": 105.72}, "sites": [["La", "4i", 0.2074, 0, 0.1159], ["Cr", "4i", 0.3517, 0, 0.7281], ["O", "4i", 0.2624, 0, 0.4926], ["O", "4i", 0.4778, 0, 0.2511], ["O", "8j", 0.1924, 0.3269, 0.1502], ["F", "4i", 0.0183, 0, 0.8203]], "relaxed_in": "r²SCAN", "starting_structure": "a calculated one from the Alexandria database"}, "values": {"filled_shells": {"La 5d": {"electrons_per_atom": 1.0, "centre_eV": -2.76, "lower_mark_eV": -4.1, "upper_mark_eV": -1.2}, "La 4f": {"electrons_per_atom": 0.2, "centre_eV": -1.82, "lower_mark_eV": -3.3, "upper_mark_eV": -0.5}, "Cr 3d": {"electrons_per_atom": 3.8, "centre_eV": -3.58, "lower_mark_eV": -4.1, "upper_mark_eV": -2.8}, "O 2p": {"electrons_per_atom": 4.6, "centre_eV": -1.97, "lower_mark_eV": -3.8, "upper_mark_eV": -0.3}, "F 2p": {"electrons_per_atom": 5.5, "centre_eV": -1.97, "lower_mark_eV": -2.8, "upper_mark_eV": -1.2}}, "shares_within_0.3_eV_of_the_valence_band_top_percent": {"O 2p": 97, "F 2p": 1, "the rest": 1}, "shares_within_0.3_eV_of_the_conduction_band_bottom_percent": {"Cr 3d": 53, "O 2p": 35, "La 5d": 6, "La 4f": 2, "the rest": 5}, "shares_of_the_highest_filled_state_percent": {"O 2p": 97, "F 2p": 2, "the rest": 1}, "shares_of_the_lowest_empty_state_percent": {"Cr 3d": 52, "O 2p": 29, "La 5d": 14, "F 2p": 1, "La 4f": 1, "the rest": 4}}, "ground_state": {"method": "r²SCAN", "program": "our DFT code", "energy_above_hull_meV_per_atom": 11, "magnetic_order": "none"}, "run_times": {"this_property": ["Our DFT code, r²SCAN single point with density of states (14 atoms, 100 k-points, 900-point k-mesh for the density of states): 42 s on 16 vCPUs (AMD EPYC)."]}}